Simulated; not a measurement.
{"formula": "Bi2ScCrO6", "space_group": "P2_1/c", "property": "altermagnetism and spin splitting", "method": {"name": "r²SCAN+U (U = 1 eV on Cr)", "program": "dft", "known_error": "Its classing of a given order agreed with a second analysis for all 137 antiferromagnets in our tests, and r²SCAN overstated the largest splitting by 40% in the one metal that we set against photoemission (Yang et al., arXiv:2405.12575)."}, "notes": ["These values belong to the calculated collinear order, which may well not be the real one, and another order would have others.", "A mean splitting is over a k-mesh with points where symmetry allows no splitting, which in our tests made it typically 5% too low, and can hide most of a small one.", "The remaining notes are on the crystal's structure and ground state.", "In our tests on oxides, the gap in r²SCAN with a U missed measured ones by 0.5 eV on average, and was about as often too wide as too narrow.", "With spin–orbit coupling a gap in r²SCAN+U is usually too narrow, so it needn't be nearer the real one than the gap without.", "r²SCAN+U can choose the wrong magnetic order, or give one to a crystal that really has none."], "caution": "Some of these results are doubtful; see the notes after them.", "values": {"is_altermagnet": true, "largest_spin_moment_within_a_sphere_μB": 2.44, "wave_type": "d", "mean_splitting_in_the_top_1_eV_of_filled_states_eV": 0.042, "mean_splitting_in_the_bottom_1_eV_of_empty_states_eV": 0.038, "largest_splitting_in_those_filled_states_eV": 0.256, "is_clearly_below_other_sorts_of_order": false, "best_other_order_less_best_altermagnet_meV_per_magnetic_atom": 0.4}, "structure": {"cell": {"a": 5.471, "b": 5.72, "c": 9.595, "beta": 124.7}, "sites": [["Bi", "4e", 0.2582, 0.0453, 0.7492], ["Sc", "2a", 0, 0, 0], ["Cr", "2d", 0.5, 0, 0.5], ["O", "4e", 0.1552, 0.0291, 0.2568], ["O", "4e", 0.2451, 0.6906, 0.0476], ["O", "4e", 0.364, 0.2029, 0.0489]], "relaxed_in": "r²SCAN+U (U = 1 eV on Cr)", "starting_structure": "a calculated one from the Alexandria database"}, "ground_state": {"method": "r²SCAN+U", "program": "dft", "energy_above_hull_meV_per_atom": 34, "magnetic_order": "antiferromagnetic"}, "notes_on_the_results": {"notes": ["In the calculated order, spins are parallel out to 5.47 Å, and opposed in all of the Cr–Cr pairs at 5.59 Å and in none at 5.72 Å. The real crystal's pattern can be another.", "It is an altermagnet, of d-wave type. No translation or inversion takes one spin's atoms to the other's, but a twofold screw rotation does. So the two spins' bands are split, with a sign that changes across two surfaces through Γ. Of the orders that were searched, the best that isn't an altermagnet lies within 0.5 meV per Cr of it, which is too close to rank. That compares the best order of each sort on the structure and k-points of the search's rougher runs, and so leaves out what each gains by relaxing. An order that alternates from cell to cell is no altermagnet. For each of the 7 distinct ways to double the cell, the one that is most like this order was also run, with no atom moved from this order's own relaxed structure. The lowest of those, which alternates across the (010) planes, lies within 0.5 meV per Cr of it, which is too close to rank. The energy that is given for the best other order counts the lowest of the doubled cells too.", "The splittings leave out spin–orbit coupling, and are between each band and the same band of the other spin at its k-point. The largest splitting found in the top 1 eV of the filled states is 0.26 eV, between −1.03 and −0.78 eV from the valence top, at a point near k = (0.17, 0.17, 0.17). Bands are paired in order of energy, which understates a splitting where they cross. Here k is in the reciprocal axes of the conventional cell."]}, "run_times": {"this_property": ["r²SCAN+U single point, 8 runs (spin-polarised): from 18 s (20 atoms, 96 k-points) to 54 s (40 atoms, 48 k-points) on 16 vCPUs (AMD EPYC), summing to 5.2 min."]}}